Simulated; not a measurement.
{"formula": "SrMn4P2", "space_group": "Cmmm", "property": "magnetic ground state among collinear orders", "method": {"name": "r²SCAN", "program": "dft", "known_error": "On metals of V to Ni other than oxides and halides in our tests, it told rightly whether a magnet has a net moment or is an antiferromagnet in 82 of 96, made strong magnets' net moments 14% too large on average, and gave moments to 13 of 22 that have no magnetic order. Its competing phases and elements may have used any of our builds. Put on one zero, their energies agreed within 0.13 meV per atom in nine of ten, but about one magnetic run in fifty ended in another state."}, "notes": ["The moments are spins alone, and a site's is that within a sphere whose radius is about 0.4 of its atom's shortest bond.", "A label such as Mn1 counts that element's sites, in the structure's order.", "Plain r²SCAN's moments in the antiferromagnetic metals that we tested were about right where the measured ones are large, but 1 to 2 μB too high where those are about 2 μB or less. Plain r²SCAN also gives moments, small or large, to many metals that have no magnetic order.", "r²SCAN's large moments on Mn made several metals' volumes over 5% too large in our tests."], "caution": "Some of these results are doubtful; see the notes after them.", "values": {"magnetic_order": "antiferromagnetic", "kind_of_order_is_decided_in_this_method": true, "net_moment_μB_per_formula_unit": 0.0, "site_moments_μB": {"Mn1": [3.5, -3.5], "Mn2": [2.84, -2.84]}, "list_of_orders": [{"order": "the ground state's order (spins opposed in none of the Mn2–Mn2 pairs at 2.60 Å, all of the Mn1–Mn2 pairs at 2.69 Å and all of the Mn1–Mn1 pairs at 6.35 Å)", "energy_meV_per_magnetic_atom": -12.7}, {"order": "spins opposed in none of the Mn2–Mn2 pairs at 2.60 Å, all of the Mn1–Mn2 pairs at 2.69 Å and none of the Mn1–Mn1 pairs at 6.35 Å", "energy_meV_per_magnetic_atom": 0}, {"order": "spins opposed in all of the Mn2–Mn2 pairs at 2.60 Å, none of the Mn1–Mn2 pairs at 2.69 Å and all of the Mn1–Mn1 pairs at 6.35 Å", "energy_meV_per_magnetic_atom": 22}]}, "structure": {"cell": {"a": 3.774, "b": 16.41, "c": 3.907}, "sites": [["Sr", "2a", 0, 0, 0], ["Mn", "4i", 0, 0.308, 0], ["Mn", "4j", 0, 0.1954, 0.5], ["P", "4j", 0, 0.3933, 0.5]], "relaxed_in": "r²SCAN", "starting_structure": "a calculated one from the Alexandria database"}, "ground_state": {"method": "r²SCAN", "program": "dft", "energy_above_hull_meV_per_atom": 95}, "notes_on_the_results": {"notes": ["By their coarse meshes of k-points, the list's energies can be several meV off.", "Spins are parallel out to 2.60 Å, and opposed in all of the Mn1–Mn2 pairs at 2.69 Å and in all at 2.72 Å. The spins form alternating (011) layers, 1.9 Å apart.", "This is the lowest state found from 31 collinear starts. The list's distances and energies, per Mn, are from rougher runs with fewer k-points, on the structure relaxed from parallel spins. With the two compared states relaxed and with the full k-points, this state lies 13.1 meV per Mn below the state that parallel spins led to. Some spins of a parallel start turned over by themselves, so there is no relaxed parallel state to compare with. The list leaves out further states, from +38 up."]}}